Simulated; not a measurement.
{"formula": "La2Sn2O7", "space_group": "Fd-3m", "property": "shifts of the vibrations at Γ with pressure", "method": {"name": "harmonic modes at Γ, from force constants by perturbation theory in r²SCAN, in cells with 2% less and more volume, with the shape and atoms relaxed", "program": "The DFT code, with our own scripts for the modes and their slopes", "known_error": "In our tests on 14 insulators without moments, half of 62 measured slopes, all under 10 cm⁻¹ per GPa, were met within 0.4, and nine in ten within 1.1."}, "notes": ["A Grüneisen parameter is −d ln ν/d ln V, and a slope is that times the frequency over the bulk modulus, both at zero pressure and 0 K.", "In our tests, two codes' Grüneisen parameters differed by up to 0.15 for lines above 170 cm⁻¹, and mostly by up to 0.4 for those from 90 to 150, and none under 90 was compared. For a line near 90 cm⁻¹ that pressure softens fast, they were −5.9 and −4.4.", "Polar modes are taken at their transverse frequencies.", "The values leave out spin–orbit coupling.", "The remaining notes are on the crystal's structure and ground state.", "The gap in r²SCAN is typically 20 to 30% too narrow, by our tests."], "values": {"highest_mode_slope_cm-1_per_GPa": 5.9, "highest_mode_gruneisen_parameter": 1.49, "least_gruneisen_parameter_of_modes_from_50_cm-1": 0.6, "modes": [{"frequency_cm-1": 68, "symmetry": "T2u", "allowed_in": "neither Raman nor infrared", "gruneisen_parameter": 4.2, "slope_cm-1_per_GPa": 1.6, "kinetic_energy_and_motion": "La 98%"}, {"frequency_cm-1": 102, "symmetry": "Eu", "allowed_in": "neither Raman nor infrared", "gruneisen_parameter": 0.6, "slope_cm-1_per_GPa": 0.3, "kinetic_energy_and_motion": "La 71%, Sn 23%"}, {"frequency_cm-1": 105, "symmetry": "T1u", "allowed_in": "infrared", "gruneisen_parameter": 1.8, "slope_cm-1_per_GPa": 1.1, "kinetic_energy_and_motion": "Sn 46%, La 44%"}, {"frequency_cm-1": 146, "symmetry": "T1u", "allowed_in": "infrared", "gruneisen_parameter": 0.8, "slope_cm-1_per_GPa": 0.7, "kinetic_energy_and_motion": "La 86%"}, {"frequency_cm-1": 156, "symmetry": "T2u", "allowed_in": "neither Raman nor infrared", "gruneisen_parameter": 1.1, "slope_cm-1_per_GPa": 1.0, "kinetic_energy_and_motion": "Sn 87%"}, {"frequency_cm-1": 194, "symmetry": "Eu", "allowed_in": "neither Raman nor infrared", "gruneisen_parameter": 1.76, "slope_cm-1_per_GPa": 2.0, "kinetic_energy_and_motion": "O 38%, Sn 36%, La 27%"}, {"frequency_cm-1": 205, "symmetry": "T1u", "allowed_in": "infrared", "gruneisen_parameter": 1.54, "slope_cm-1_per_GPa": 1.8, "kinetic_energy_and_motion": "Sn 58%, O 34%"}, {"frequency_cm-1": 236, "symmetry": "T1g", "allowed_in": "neither Raman nor infrared", "gruneisen_parameter": 1.41, "slope_cm-1_per_GPa": 1.9, "kinetic_energy_and_motion": "O 100%"}, {"frequency_cm-1": 249, "symmetry": "A2u", "allowed_in": "neither Raman nor infrared", "gruneisen_parameter": 1.74, "slope_cm-1_per_GPa": 2.5, "kinetic_energy_and_motion": "Sn 86%"}, {"frequency_cm-1": 270, "symmetry": "T2u", "allowed_in": "neither Raman nor infrared", "gruneisen_parameter": 1.2, "slope_cm-1_per_GPa": 1.9, "kinetic_energy_and_motion": "O 93%"}, {"frequency_cm-1": 280, "symmetry": "A2u", "allowed_in": "neither Raman nor infrared", "gruneisen_parameter": 1.08, "slope_cm-1_per_GPa": 1.8, "kinetic_energy_and_motion": "La 88%"}, {"frequency_cm-1": 292, "symmetry": "T2g", "allowed_in": "Raman", "gruneisen_parameter": 1.41, "slope_cm-1_per_GPa": 2.4, "kinetic_energy_and_motion": "O 100%"}, {"frequency_cm-1": 318, "symmetry": "T1u", "allowed_in": "infrared", "gruneisen_parameter": 0.66, "slope_cm-1_per_GPa": 1.2, "kinetic_energy_and_motion": "O 76%, Sn 18%"}, {"frequency_cm-1": 324, "symmetry": "Eg", "allowed_in": "Raman", "gruneisen_parameter": 1.4, "slope_cm-1_per_GPa": 2.6, "kinetic_energy_and_motion": "O 100%"}, {"frequency_cm-1": 343, "symmetry": "T1u", "allowed_in": "infrared", "gruneisen_parameter": 1.96, "slope_cm-1_per_GPa": 3.9, "kinetic_energy_and_motion": "O 79%"}, {"frequency_cm-1": 373, "symmetry": "Eu", "allowed_in": "neither Raman nor infrared", "gruneisen_parameter": 1.32, "slope_cm-1_per_GPa": 2.9, "kinetic_energy_and_motion": "O 57%, Sn 41%; stretches Sn–O"}, {"frequency_cm-1": 376, "symmetry": "T1u", "allowed_in": "infrared", "gruneisen_parameter": 1.51, "slope_cm-1_per_GPa": 3.3, "kinetic_energy_and_motion": "O 82%, Sn 16%"}, {"frequency_cm-1": 389, "symmetry": "T2g", "allowed_in": "Raman", "gruneisen_parameter": 1.33, "slope_cm-1_per_GPa": 3.0, "kinetic_energy_and_motion": "O 100%"}, {"frequency_cm-1": 450, "symmetry": "A2u", "allowed_in": "neither Raman nor infrared", "gruneisen_parameter": 0.8, "slope_cm-1_per_GPa": 2.1, "kinetic_energy_and_motion": "O 97%"}, {"frequency_cm-1": 483, "symmetry": "A1g", "allowed_in": "Raman", "gruneisen_parameter": 1.11, "slope_cm-1_per_GPa": 3.1, "kinetic_energy_and_motion": "O 100%"}, {"frequency_cm-1": 490, "symmetry": "T1g", "allowed_in": "neither Raman nor infrared", "gruneisen_parameter": 2.2, "slope_cm-1_per_GPa": 6.2, "kinetic_energy_and_motion": "O 100%; stretches Sn–O"}, {"frequency_cm-1": 516, "symmetry": "T2g", "allowed_in": "Raman", "gruneisen_parameter": 1.14, "slope_cm-1_per_GPa": 3.4, "kinetic_energy_and_motion": "O 100%"}, {"frequency_cm-1": 565, "symmetry": "T1u", "allowed_in": "infrared", "gruneisen_parameter": 1.84, "slope_cm-1_per_GPa": 6.0, "kinetic_energy_and_motion": "O 95%; stretches Sn–O"}, {"frequency_cm-1": 634, "symmetry": "T2u", "allowed_in": "neither Raman nor infrared", "gruneisen_parameter": 1.75, "slope_cm-1_per_GPa": 6.4, "kinetic_energy_and_motion": "O 96%; stretches Sn–O"}, {"frequency_cm-1": 685, "symmetry": "T2g", "allowed_in": "Raman", "gruneisen_parameter": 1.49, "slope_cm-1_per_GPa": 5.9, "kinetic_energy_and_motion": "O 100%; stretches Sn–O"}], "bulk_modulus_GPa": 173}, "measured": ["Measured: bulk modulus 183 GPa (powder, synchrotron XRD in diamond anvil cell).", "Measured: bulk modulus 188.9 GPa (powder, ultrasonic resonance).", "Measured: bulk modulus 190 GPa (polycrystal, ultrasonic resonance)."], "structure": {"origin_choice": 2, "cell": {"a": 10.728}, "sites": [["La", "16c", 0, 0, 0], ["Sn", "16d", 0.5, 0.5, 0.5], ["O", "8a", 0.125, 0.125, 0.125], ["O", "48f", 0.4201, 0.125, 0.125]], "relaxed_in": "r²SCAN", "starting_structure": "a calculated one from the Materials Project"}, "ground_state": {"method": "r²SCAN", "program": "dft", "energy_above_hull_meV_per_atom": 0, "magnetic_order": "none"}, "notes_on_the_results": {"notes": ["A separate calculation of its harmonic spectrum, by frozen waves, found no imaginary mode at its own wavevectors."]}, "run_times": {"this_property": ["r²SCAN relaxation in a fixed cell, 3 runs (22 atoms, 5×5×5 k-mesh): from 5 s (1 step) to 11 s (3 steps) on 16 vCPUs, summing to 26 s.", "r²SCAN DFPT Γ-point phonons with their ground state, 3 runs (22 atoms, 3×3×3 k-mesh): 25 to 27 s each on 16 vCPUs (AMD EPYC), summing to 77 s.", "Together these used 27 vCPU-minutes."]}}